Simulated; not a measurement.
{"formula": "Gd2W4O15", "space_group": "P2_1/c", "property": "lattice thermal conductivity", "of": {"temperature_K": 600}, "method": {"name": "the phonons' Boltzmann equation with three-phonon, four-phonon and isotope scattering but none by spins, and wave-like tunnelling between branches, on forces from r²SCAN", "program": "The DFT code, phono3py 4.13 and FourPhonon 1.3, with our own scripts for the force constants", "known_error": "In our tests near 300 K, some in PBEsol, crystals that were too anharmonic for this method or had imaginary modes came out at 0.3 to 4 times the measured value."}, "notes": ["The crystal is taken as perfectly ordered, and any mixing of its elements on one kind of site, as in a solid solution, would usually lower the conductivity, and greatly if their masses differ widely.", "The forces are those of the antiferromagnetic state that was calculated, at 0 K. Heat that the spins carry is left out, and so is their scattering of phonons. That scattering would lower the lattice's part, above all where the spins are disordered. In our test at 300 K, MnF₂, MnO and MnTe, and NiO and Fe₂O₃ with a U, came out at 0.7 to 1.4 times their measured conductivities, but Cr₂O₃ at 3.4 times.", "An element's sites are numbered in the order in which the structure lists them.", "Wavevectors q are in the reciprocal axes of the conventional cell.", "The values leave out spin–orbit coupling.", "The remaining notes are on the crystal's structure and ground state.", "In a wide-gap oxide of Ti, V, Nb, Ta, Mo or W, the gap in r²SCAN is typically 0 to 15% below the measured edge of absorption, by our tests.", "r²SCAN can choose the wrong magnetic order, or give one to a crystal that really has none."], "caution": "Some of these results are doubtful; see the notes after them.", "structure": {"cell": {"a": 6.79, "b": 9.753, "c": 10.765, "beta": 105.64}, "sites": [["Gd", "4e", 0.2893, 0.0239, 0.7234], ["W", "4e", 0.1137, 0.0971, 0.1534], ["W", "4e", 0.4172, 0.7456, 0.9887], ["O", "2a", 0, 0, 0], ["O", "4e", 0.0567, 0.03, 0.2919], ["O", "4e", 0.1104, 0.2227, 0.6469], ["O", "4e", 0.2463, 0.6336, 0.3862], ["O", "4e", 0.2833, 0.6546, 0.0824], ["O", "4e", 0.3749, 0.0584, 0.1783], ["O", "4e", 0.3789, 0.1664, 0.9031], ["O", "4e", 0.4837, 0.1296, 0.6049]], "relaxed_in": "r²SCAN", "starting_structure": "a calculated one from the Materials Project"}, "values": {"conductivity_W_per_m_K": null}, "ground_state": {"method": "r²SCAN", "program": "dft", "energy_above_hull_meV_per_atom": 24, "magnetic_order": "antiferromagnetic", "kind_of_order_is_decided_in_this_method": false}, "notes_on_the_results": {"notes": ["The conductivity isn't settled, since the calculation gives its phonons a mean width of 11.7% of their frequencies, which is too wide for the method, whose limit is 8%. That width may be the method's error, since the crystal has stiff bonds, with phonons up to 1008 cm⁻¹, and where such bonds swing, as in a molecular ion, this method can overstate four-phonon scattering. Without four-phonon scattering, whose calculated rates are unsure once they are so high, the mean width would be 5.5%. The fitted force constants give no imaginary phonon.", "The mesh of phonons is too coarse for it. The solution itself came to 0.78 W/(m K), as a mean over directions. That and the figures below may be far off, and count as no values. In our tests, crystals that were too anharmonic mostly came out at 0.4 to 0.9 times their measured conductivities, but CuI at 4 times. The force constants were fitted to the forces in 70 randomly displaced supercells, with Born charges found by perturbation theory with PBEsol+U, on the crystal as relaxed in that, with a U of 6.2 eV on W.", "By direction, the solution came to 0.85 W/(m K) along a, 0.84 along b and 0.68 along c, and its principal values are 0.65, 0.84 and 0.86. The lowest lies 4° from the normal to a and b.", "The heat capacity is 2.30 MJ/(m³ K). In displacements as large as classical thermal motion's, the cubic forces are 19% of the harmonic ones. The strongest bonds set that figure, which says little of a loosely held atom. Over all the modes, most of which carry little heat, the phonons' widths are on average 11.7% of their frequencies, and would be 5.5% without four-phonon scattering. Four-phonon collisions make 45% of the scattering of those that carry the heat.", "Half of the heat is carried by phonons below 28 cm⁻¹, and nine tenths below 279, in a spectrum that reaches 1008 and whose widest gap runs from 424 to 773. Half is carried by free paths of over 5.3 nm, in modes that hold 0.32% of the heat capacity. Half is carried by phonons that are faster than 1.8 km/s, and half by those that live longer than 3.0 ps. These medians follow whichever modes still carry the heat, so more scattering can raise them.", "By frequency, in steps of 50 cm⁻¹ from zero, the shares of the heat are 71, 11, 4, 2, 1, 2, 2, 1 and 1%, with 5% above 450. By branch, counted from the lowest at each wavevector, the first 6 carry 26, 24, 16, 2, 2 and 2%, and the other 120 together 28%.", "These are the 8 modes with the largest shares of the heat on this mesh of 105 wavevectors, each with its number of equivalent wavevectors, its frequency, speed and lifetime, and their joint share: branch 3 at q = (0, 1/5, 0), ×2, 28 cm⁻¹, 3.8 km/s, 9.0 ps, 8.7%; branch 2 at q = (0, 1/5, 0), ×2, 17 cm⁻¹, 2.5 km/s, 16 ps, 6.7%; branch 1 at q = (1/7, 0, 0), ×2, 15 cm⁻¹, 2.0 km/s, 19 ps, 5.5%; branch 2 at q = (1/7, 0, 0), ×2, 16 cm⁻¹, 2.2 km/s, 14 ps, 5.0%; branch 1 at q = (1/7, 1/5, 0), ×4, 20 cm⁻¹, 2.0 km/s, 7.5 ps, 4.0%; branch 1 at q = (0, 1/5, 0), ×2, 15 cm⁻¹, 2.1 km/s, 12 ps, 3.6%; branch 3 at q = (1/7, 0, 0), ×2, 25 cm⁻¹, 3.4 km/s, 4.3 ps, 3.6%; branch 2 at q = (1/7, 1/5, 0), ×4, 23 cm⁻¹, 2.1 km/s, 4.5 ps, 2.5%. The modes nearest Γ also stand for the longer waves that the mesh misses, so their shares, and those of the lowest frequencies, depend on the mesh. The four-phonon rates are sampled at random, so the lifetime and share of a mode that is scattered mostly that way can be far off.", "It would be 34% higher without four-phonon scattering, the same with one isotope of each element, and the same by relaxation times, which treat every collision as resisting the flow. Tunnelling between modes gives 69% of it, or 0.54 W/(m K), which is left out of the shares of the heat above. Our own correction for the longest sound waves, which phono3py's mesh samples poorly, gives 6% of the conductivity. In grains of 100 nm, whose walls scatter every phonon, it is 0.75 W/(m K), or 96% as much. That includes 0.54 W/(m K) of tunnelling, which was calculated again with the walls' scattering added to the modes' widths. Of the heat in those grains, tunnelling aside, half is carried below 30 cm⁻¹ and nine tenths below 303, and the lowest three branches carry 61%. With tunnelling, the conductivity within such a grain is 0.82 W/(m K) along a, 0.80 along b and 0.66 along c. Tunnelling isn't calculated again for the mean values without four-phonon scattering and with one isotope of each element, but is held at 0.54 W/(m K).", "By the fitted force constants, the lowest optical mode at Γ is 39 cm⁻¹, with 56% of its kinetic energy on W (32% on W1 and 23% on W2) and 44% on O (11% on O6); and the lowest mode of the waves that double the cell, at q = (0, 1/2, 1/2), is 29 cm⁻¹, with 58% of its kinetic energy on W (40% on W1 and 19% on W2), 28% on O and 14% on Gd. Under 40 cm⁻¹ the fit can be off by tens of cm⁻¹, and can hide a weak instability. A mode can be low because its atoms are heavy, so these shares needn't show which atom is held most loosely.", "At 600 K its phonons are strongly damped. Heat then also shifts their frequencies, which is left out, and can change the value by a third or more. The widths and the four-phonon share may be too high, and the conductivity too low, since the crystal has stiff bonds, with phonons up to 1008 cm⁻¹, and where such bonds swing, as in a molecular ion, this method can overstate four-phonon scattering.", "A separate calculation of its harmonic spectrum, by frozen waves, found no imaginary mode at its own wavevectors.", "The remaining notes are on the crystal's structure and ground state.", "The magnetic order is undecided, since the lowest states are too close to rank with confidence."]}, "run_times": {"this_property": ["Drawing of randomly displaced supercells: 5 s on 4 vCPUs (AMD EPYC).", "r²SCAN single point, 40 runs (spin-polarised): from 29 s (126 atoms, 2 k-points) to 5.5 min (210 atoms, 2 k-points) on 16 vCPUs, summing to 57 min.", "r²SCAN single point, 20 runs (spin-polarised): from 68 s (168 atoms, 1 k-point) to 5.8 min (126 atoms, 4 k-points) on 4 vCPUs, summing to 53 min.", "r²SCAN single point, 14 runs (spin-polarised): from 4 s (126 atoms, 2 k-points) to 7 s (210 atoms, 4 k-points) on one H100 GPU, summing to 63 s.", "PBEsol+U single point (42 atoms, 16 k-points, spin-polarised): 22 s on 16 vCPUs (AMD EPYC).", "PBEsol+U single point (42 atoms, 60 k-points, spin-polarised): 12 min on 4 vCPUs (AMD EPYC 7R43).", "PBEsol+U relaxation (42 atoms, 16 k-points, spin-polarised, 7 steps): 6.7 min on 4 vCPUs (Intel Xeon Platinum 8175M).", "PBEsol+U single point with band energies, 2 runs (42 atoms, 60 k-points, spin-polarised): 2.0 min (bands at 21 k-points) and 2.4 min (bands at 47 k-points) on 16 vCPUs (AMD EPYC).", "PBEsol+U DFPT permittivity and Born charges with their ground state (42 atoms, 16 k-points, spin-polarised): 14 min on 16 vCPUs (AMD EPYC).", "phono3py and FourPhonon, phonon Boltzmann transport with three-phonon scattering and randomly sampled four-phonon processes, after a fit of force constants to given forces (42 atoms, 105 three-phonon q-points): 14 min on 16 vCPUs (Intel Xeon).", "Together these used 28 vCPU-hours and 63 s of an H100."]}}